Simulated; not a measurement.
{"formula": "Cd2SeS", "space_group": "I-42d", "property": "Seebeck coefficient against doping and temperature", "of": {"carriers": "electrons"}, "method": {"name": "Boltzmann equation at a constant relaxation time, on r²SCAN's bands with spin–orbit coupling and without rVV10", "program": "The DFT code and BoltzTraP2 26.3.1", "known_error": "In our only tests with gaps over 1 eV in r²SCAN, on three oxides and TiCoSb, whose gaps reach 2.2 eV, it fell short of all 14 measured coefficients, typically by a third."}, "notes": ["BoltzTraP2 interpolated the bands from 129 k-points that symmetry leaves distinct, and misses further points near the edges by about 1 meV.", "Each mass is that of one parabolic band with as many electrons and the same conductivity or Seebeck coefficient.", "The values without an axis are for grains of all orientations side by side.", "While one sign of carrier conducts, the coefficient depends on how the relaxation time changes with energy, and not on its length. The second set of values has scattering in proportion to the density of states, which in doped crystals missed measurements by more, nearly always falling short, and sometimes had the wrong sign.", "The highest power factor is sought among the dopings of 10¹⁷ to 10²¹ per cm³ that give the coefficient the carriers' own sign, and leave the Fermi level within 0.5 eV of the gap.", "Doping only moves the Fermi level in the static crystal's bands, which is crude at 10²¹ per cm³. Phonon drag and polarons are left out, and whether the crystal can be so doped or so heated isn't calculated.", "The remaining notes are on the crystal's structure and ground state.", "The gap in r²SCAN+rVV10 is typically 20 to 30% too narrow, by our tests."], "caution": "Some of these results are doubtful; see the notes after them.", "values": {"net_doping_per_cm3": [1e+18, 1e+19, 1e+20, 1e+21], "seebeck_coefficient_microvolt_per_K": {"300 K": [-233, -82, -23, null], "600 K": [-324, -147, -46, null], "900 K": [-381, -195, -69, null]}, "seebeck_coefficient_with_scattering_by_density_of_states_microvolt_per_K": {"300 K": [-182, -47, -5, null], "600 K": [-266, -96, -12, null], "900 K": [-318, -136, -22, null]}, "seebeck_coefficient_by_axis_microvolt_per_K": {"a": {"300 K": [-233, -82, -23, null], "600 K": [-324, -147, -46, null], "900 K": [-381, -195, -69, null]}, "c": {"300 K": [-232, -82, -23, null], "600 K": [-323, -147, -46, null], "900 K": [-380, -195, -69, null]}}, "conductivity_over_relaxation_time_1e18_per_ohm_m_s": {"300 K": [0.21, 1.9, 13, null], "600 K": [0.19, 1.8, 13, null], "900 K": [0.17, 1.7, 12, null]}, "conductivity_over_relaxation_time_by_axis_1e18_per_ohm_m_s": {"a": {"300 K": [0.21, 1.9, 13, null], "600 K": [0.19, 1.8, 13, null], "900 K": [0.17, 1.7, 12, null]}, "c": {"300 K": [0.21, 1.9, 13, null], "600 K": [0.19, 1.8, 13, null], "900 K": [0.18, 1.7, 12, null]}}, "undoped_seebeck_coefficient_microvolt_per_K": {"900 K": -500}, "undoped_seebeck_coefficient_with_scattering_by_density_of_states_microvolt_per_K": {"900 K": -676}, "undoped_seebeck_coefficient_by_axis_microvolt_per_K": {"a": {"900 K": -502}, "c": {"900 K": -496}}, "undoped_conductivity_over_relaxation_time_1e18_per_ohm_m_s": {"900 K": 0.0029}, "undoped_conductivity_over_relaxation_time_by_axis_1e18_per_ohm_m_s": {"a": {"900 K": 0.0029}, "c": {"900 K": 0.0029}}, "undoped_carriers_of_each_sign_per_cm3": {"900 K": 1.4e+16}, "fermi_level_above_the_conduction_band_bottom_eV": {"300 K": [0.0, 0.12, 0.46, null], "600 K": [-0.06, 0.1, 0.45, null], "900 K": [-0.15, 0.06, 0.44, null]}, "conductivity_mass_in_electron_masses": {"300 K": [0.14, 0.15, 0.22, null], "600 K": [0.15, 0.16, 0.22, null], "900 K": [0.16, 0.17, 0.23, null]}, "seebeck_mass_in_electron_masses": {"300 K": [0.13, 0.13, 0.17, null], "600 K": [0.13, 0.14, 0.17, null], "900 K": [0.14, 0.14, 0.17, null]}, "highest_power_factor_over_relaxation_time_1e10_W_per_m_K2_s": {"300 K": 1.4, "600 K": 3.8, "900 K": 6.9}, "doping_at_that_power_factor_per_cm3": {"300 K": 4e+18, "600 K": 1e+19, "900 K": 3e+19}, "seebeck_coefficient_at_that_power_factor_microvolt_per_K": {"300 K": -133, "600 K": -135, "900 K": -134}, "gap_of_these_bands_eV": 1.23}, "structure": {"cell": {"a": 5.976, "c": 11.94}, "sites": [["Cd", "8d", 0.2646, 0.25, 0.125], ["Se", "4a", 0, 0, 0], ["S", "4b", 0, 0, 0.5]], "relaxed_in": "r²SCAN+rVV10", "starting_structure": "a calculated one from the Alexandria database"}, "ground_state": {"method": "r²SCAN+rVV10", "program": "dft", "energy_above_hull_meV_per_atom": 4, "magnetic_order": "none"}, "notes_on_the_results": {"notes": ["The bands have a gap of 1.23 eV, against a gap of 1.29 eV without spin–orbit coupling.", "Within 0.3 eV of their bottom, the conduction bands have minima at Γ (one valley).", "The undoped values hang on the gap, and the coefficient above all on the assumption that electrons and holes have the same relaxation time. At 900 K they hold only for a perfect crystal, since a real one's defects can outnumber so few carriers. At 300 and 600 K the gap is too wide for the sums to give them.", "A null Seebeck coefficient at one doping is where the Fermi level would lie over 0.5 eV beyond the gap, which wasn't calculated."]}, "run_times": {"this_property": ["r²SCAN single point, 2 runs (8 atoms): 10 s (75 k-points) and 15 s (200 k-points) on 4 vCPUs (AMD EPYC).", "r²SCAN single point with band energies, 2 runs (8 atoms, 75 k-points): 8 s (bands at 3 k-points) and 16 s (bands at 49 k-points) on 4 vCPUs (AMD EPYC).", "r²SCAN+SOC single point with band energies, 4 runs (8 atoms, 75 k-points): from 10 s (bands at 12 k-points) to 24 s (bands at 78 k-points) on 16 vCPUs (AMD EPYC), summing to 63 s.", "BoltzTraP2, band interpolation and Boltzmann transport (8 atoms, 14 bands, 129 irreducible k-points): 8 s on 4 vCPUs (AMD EPYC).", "BoltzTraP2, band interpolation and search for valleys (8 atoms, 14 bands, 129 irreducible k-points): 8 s on 4 vCPUs (AMD EPYC).", "Together these used 21 vCPU-minutes."]}}